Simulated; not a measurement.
{"series": "Rh(acac)3* → Rh(acac)2* + acac* (acac is acetylacetonate, C5H7O2) on Rh(111)", "what_changes": "the layer that covers the face", "about": "These values are gathered from the members' own records, and the series may have further members that aren't given here. A pair of members is compared in the methods that have both. The methods disagree on it if two put it in opposite orders, each by more than any stated margin, and it's otherwise too close to tell if one is within that margin. Signs are counted likewise. A percentage is null where the mean size is within the margin. Agreement between methods doesn't show that they're right.", "quantities": [{"quantity": "the top above the free molecule, in eV", "methods_and_checks": ["Plane-wave PAW DFT. rev-vdW-DF2 made the structures and vibrations, from starts that learned potentials proposed, and r²SCAN+rVV10, optB88-vdW and RPBE are single points on those structures. optB88-vdW is close kin to rev-vdW-DF2, so their agreement shows little. RPBE has no dispersion, so it binds large fragments too weakly, to the slab and to each other. A star marks what is adsorbed. Energies are electronic, with no zero-point energy unless they say so. PET-MAD ran with D3 dispersion. A covered cell keeps its whole layer, and no barrier to getting through that is counted. Against 15 barriers of small molecules on Ru, Rh, Ir and NiAl, derived from measurements (three are those of functionals that match molecular beams, one of them RPBE), the mean absolute error was 0.41 eV (46% of the mean size) in rev-vdW-DF2, 0.50 (55%) in r²SCAN+rVV10, 0.35 (39%) in optB88-vdW and 0.16 (18%) in RPBE. On average rev-vdW-DF2 put the 7 from the gas 0.56 eV (77%) too low, the 5 splittings on the surface 0.29 eV (31%) too low and the 3 recombinations 0.28 eV (22%) too high. In rev-vdW-DF2, 29 differences between them of over 0.2 eV (0.87 on average) were 58% off, and 86% had the right sign. So rev-vdW-DF2 missed our pass mark (0.2 eV and 25%, with differences under 50% off and 85% right in sign). RPBE met it. Trends between faces are barely tested. No measured case had a halogen, a precursor or a large ligand, or was on Mo or a silicide. That check is of clean faces. Among spectators only two values were checked, water's binding among O on Ru and CO's barrier to burning among O on Rh (with 0.44 of a layer, against the measured 0.5), and the mean absolute error was 0.18 eV (20% of the mean size) in rev-vdW-DF2, 0.33 (37%) in r²SCAN+rVV10, 0.18 (21%) in optB88-vdW and 0.27 (30%) in RPBE. These are too few for a pass."], "members": [{"member": "none", "note": "On the lowest proposed path DFT couldn't converge this step's saddle, so the barrier is only an estimate, which may be too high or too low.", "rev-vdW-DF2": -1.62, "r²SCAN+rVV10": -2.33, "optB88-vdW": -1.75, "RPBE": 2.39}, {"member": "acac*, 1 in the cell, or 0.6 a nm² (acac is acetylacetonate, C5H7O2)", "note": "The Rh–O distance is already 2.43 Å in the minimum before this saddle, which is past what counts as a bond. Its own record lists doubts.", "r²SCAN+rVV10": -1.64, "optB88-vdW": -1.02, "RPBE": 3.5}, {"member": "acac*, 2 in the cell, or 1.3 a nm² (acac is acetylacetonate, C5H7O2)", "note": "The Rh–O distance is already 2.40 Å in the minimum before this saddle, which is past what counts as a bond. Its own record lists doubts.", "rev-vdW-DF2": 0.07, "r²SCAN+rVV10": -0.44, "optB88-vdW": -0.2, "RPBE": 4.16}, {"member": "CH3*, 4 in the cell, or 2.5 a nm²", "note": "The saddle's mode hardly changes the reacting Rh–O distance, so it's mainly another motion, such as a turn, a slide or an approach to the slab. Its own record lists doubts. ", "rev-vdW-DF2": -1.18, "r²SCAN+rVV10": -1.68, "optB88-vdW": -1.65, "RPBE": 2.84}, {"member": "C2H5*, 5 in the cell, or 3.2 a nm²", "note": "The reactants are still whole on both sides of this saddle, so it only changes how they're bound. Its own record lists doubts.", "rev-vdW-DF2": -0.15, "r²SCAN+rVV10": -0.85, "optB88-vdW": -0.32, "RPBE": 5.13}, {"member": "CO*, 6 in the cell, or 3.8 a nm²", "note": "The reactants are still whole on both sides of this saddle, so it only changes how they're bound. Its own record lists doubts.", "rev-vdW-DF2": -1.74, "r²SCAN+rVV10": -2.54, "optB88-vdW": -1.96, "RPBE": 2.86}, {"member": "NH*, 6 in the cell, or 3.8 a nm²", "note": "On the lowest proposed path DFT couldn't converge this step's saddle, so the barrier is only an estimate, which may be too high or too low. Its own record lists doubts.", "rev-vdW-DF2": -0.18, "r²SCAN+rVV10": -0.77, "optB88-vdW": -0.31, "RPBE": 3.79}, {"member": "H*, 8 in the cell, or 5.1 a nm²", "note": "The reactants are still whole on both sides of this saddle, so it only changes how they're bound. Its own record lists doubts.", "rev-vdW-DF2": -1.35, "r²SCAN+rVV10": -2.02, "optB88-vdW": -1.48, "RPBE": 2.71}, {"member": "O*, 8 in the cell, or 5.1 a nm²", "note": "The reactants are still whole on both sides of this saddle, so it only changes how they're bound. Its own record lists doubts.", "rev-vdW-DF2": -0.47, "r²SCAN+rVV10": -1.11, "optB88-vdW": -0.68, "RPBE": 3.72}, {"member": "CO*, 9 in the cell, or 5.7 a nm²", "note": "Its own record lists doubts.", "rev-vdW-DF2": -1.04, "r²SCAN+rVV10": -1.98, "optB88-vdW": -1.33, "RPBE": 3.98}, {"member": "H*, 12 in the cell, or 7.6 a nm²", "note": "On the lowest proposed path DFT found no saddle, and its products relaxed straight back to the reactants. The path may rise further, so the barrier is a lower bound for it. Its own record lists doubts.", "rev-vdW-DF2": -0.95, "r²SCAN+rVV10": -1.6, "optB88-vdW": -1.09, "RPBE": 3.11}, {"member": "Si*, 16 in the cell, or 10.2 a nm²", "note": "The saddle's mode hardly changes the reacting Rh–O distance, so it's mainly another motion, such as a turn, a slide or an approach to the slab. Its own record lists doubts.", "rev-vdW-DF2": -1.53, "r²SCAN+rVV10": -2.15, "optB88-vdW": -1.74, "RPBE": 0.68}, {"member": "Al*, 18 in the cell, or 11.4 a nm²", "note": "Its own record lists doubts. ", "rev-vdW-DF2": -3.19, "r²SCAN+rVV10": -3.7, "optB88-vdW": -3.55, "RPBE": -0.16}, {"member": "Zn*, 25 in the cell, or 15.9 a nm²", "note": "The reactants are still whole on both sides of this saddle, so it only changes how they're bound. Its own record lists doubts.", "rev-vdW-DF2": 0.57, "r²SCAN+rVV10": 0.3, "optB88-vdW": 0.2, "RPBE": 2.3}, {"member": "B*, 37 in the cell, or 23.5 a nm²", "note": "Its own record lists doubts. ", "rev-vdW-DF2": -0.64, "r²SCAN+rVV10": -0.59, "optB88-vdW": -0.93, "RPBE": 1.78}]}]}